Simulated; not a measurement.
{"series": "Responses to fields and strains: Al0.67Sc0.33N with 9 X on cation sites and 3 cation vacancies, in a cell of 48 formula units, stress-free", "what_changes": "the element X", "about": "These values are gathered from the members' own records, and the series may have further members that aren't given here. A pair of members is compared in the methods that have both. The methods disagree on it if two put it in opposite orders, each by more than any stated margin, and it's otherwise too close to tell if one is within that margin. Signs are counted likewise. A percentage is null where the mean size is within the margin. Agreement between methods doesn't show that they're right.", "quantities": [{"quantity": "the wurtzite phase's static permittivity along c", "methods_and_checks": ["DFT, for one domain at 0 K, from structures that the learned potential PET-MAD proposed. Each functional has its own relaxations. Against measurements, the static permittivity of stress-free cells in r²SCAN+rVV10 had errors of −35 to +15% (9 values) in AlN and its alloys."], "members": [{"member": "Hf", "r²SCAN+rVV10": 30.98, "r²SCAN": 27.95, "HSE06": 32.73}, {"member": "Ti", "r²SCAN+rVV10": 47.38, "r²SCAN": 34.76}, {"member": "Si", "r²SCAN+rVV10": 14.95, "r²SCAN": 14.94, "HSE06": 15.11}, {"member": "Ge", "r²SCAN+rVV10": 15.62, "r²SCAN": 15.78, "PBEsol": 16.92, "LDA": 16.45, "HSE06": 15.4}], "agreement": {"margin": 0.05, "all methods": {"on_each_member's_sign": {"agree": 4, "disagree": 0}, "on_each_pair's_order": {"agree": 6, "disagree": 0}}, "r²SCAN against r²SCAN+rVV10": {"on_each_member's_sign": {"agree": 4, "disagree": 0}, "on_each_pair's_order": {"agree": 6, "disagree": 0}, "mean_difference": -3.88, "mean_absolute_difference_as_percent_of_the_mean_size": 14.5, "mean_absolute_difference_in_changes_between_members_as_percent_of_their_mean_size": 36.7}, "HSE06 against r²SCAN+rVV10": {"on_each_member's_sign": {"agree": 3, "disagree": 0}, "on_each_pair's_order": {"agree": 3, "disagree": 0}, "mean_difference": 0.563, "mean_absolute_difference_as_percent_of_the_mean_size": 3.5, "mean_absolute_difference_in_changes_between_members_as_percent_of_their_mean_size": 12.3}}}, {"quantity": "the wurtzite phase's e33, in C/m²", "methods_and_checks": ["DFT, for one domain at 0 K, from structures that the learned potential PET-MAD proposed. Each functional has its own relaxations. Against measurements, the constants e of stress-free cells in r²SCAN+rVV10 had errors of −13 to +24% (14 values) in AlN and its alloys."], "members": [{"member": "Hf", "r²SCAN+rVV10": 5.17, "r²SCAN": 4.67, "HSE06": 5.41}, {"member": "Ti", "r²SCAN+rVV10": 6.35, "r²SCAN": 5.53}, {"member": "Si", "r²SCAN+rVV10": 2.58, "r²SCAN": 2.48, "HSE06": 2.64}, {"member": "Ge", "r²SCAN+rVV10": 2.5, "r²SCAN": 2.48, "PBEsol": 2.65, "LDA": 2.69, "HSE06": 2.56}], "agreement": {"margin": 0.015, "all methods": {"on_each_member's_sign": {"agree": 4, "disagree": 0}, "on_each_pair's_order": {"agree": 5, "disagree": 0, "too_close_to_tell": 1}}, "r²SCAN against r²SCAN+rVV10": {"on_each_member's_sign": {"agree": 4, "disagree": 0}, "on_each_pair's_order": {"agree": 5, "disagree": 0, "too_close_to_tell": 1}, "mean_difference": -0.36, "mean_absolute_difference_as_percent_of_the_mean_size": 8.7, "mean_absolute_difference_in_changes_between_members_as_percent_of_their_mean_size": 19.8}, "HSE06 against r²SCAN+rVV10": {"on_each_member's_sign": {"agree": 3, "disagree": 0}, "on_each_pair's_order": {"agree": 3, "disagree": 0}, "mean_difference": 0.12, "mean_absolute_difference_as_percent_of_the_mean_size": 3.5, "mean_absolute_difference_in_changes_between_members_as_percent_of_their_mean_size": 6.7}}}, {"quantity": "the wurtzite phase's d33 with its plane clamped, in pm/V", "methods_and_checks": ["DFT, for one domain at 0 K, from structures that the learned potential PET-MAD proposed. Each functional has its own relaxations. Against measurements, the constants d of stress-free cells in r²SCAN+rVV10 had errors of −22 to +28% (9 values) in AlN and its alloys."], "members": [{"member": "Hf", "r²SCAN+rVV10": 40.31, "r²SCAN": 35.69, "HSE06": 43.99}, {"member": "Ti", "r²SCAN+rVV10": 52.51, "r²SCAN": 48.45}, {"member": "Si", "r²SCAN+rVV10": 13.25, "r²SCAN": 12.63, "HSE06": 13.85}, {"member": "Ge", "r²SCAN+rVV10": 12.77, "r²SCAN": 13.06, "PBEsol": 15.17, "LDA": 14.3, "HSE06": 13.72}], "agreement": {"margin": 0.05, "all methods": {"on_each_member's_sign": {"agree": 4, "disagree": 0}, "on_each_pair's_order": {"agree": 5, "disagree": 1}}, "r²SCAN against r²SCAN+rVV10": {"on_each_member's_sign": {"agree": 4, "disagree": 0}, "on_each_pair's_order": {"agree": 5, "disagree": 1}, "mean_difference": -2.25, "mean_absolute_difference_as_percent_of_the_mean_size": 8.1, "mean_absolute_difference_in_changes_between_members_as_percent_of_their_mean_size": 12.4}, "HSE06 against r²SCAN+rVV10": {"on_each_member's_sign": {"agree": 3, "disagree": 0}, "on_each_pair's_order": {"agree": 3, "disagree": 0}, "mean_difference": 1.74, "mean_absolute_difference_as_percent_of_the_mean_size": 7.9, "mean_absolute_difference_in_changes_between_members_as_percent_of_their_mean_size": 11.2}}}, {"quantity": "the wurtzite phase's thickness coupling kt², in %", "methods_and_checks": ["DFT, for one domain at 0 K, from structures that the learned potential PET-MAD proposed. Each functional has its own relaxations. Against measurements, the coupling of stress-free cells in r²SCAN+rVV10 had errors of −4 to +94% (7 values) in AlN and its alloys."], "members": [{"member": "Hf", "r²SCAN+rVV10": 43.2, "r²SCAN": 40.2, "HSE06": 45.1}, {"member": "Ti", "r²SCAN+rVV10": 44.3, "r²SCAN": 46.5}, {"member": "Si", "r²SCAN+rVV10": 20.5, "r²SCAN": 19.2, "HSE06": 21.4}, {"member": "Ge", "r²SCAN+rVV10": 18.8, "r²SCAN": 18.8, "PBEsol": 21.2, "LDA": 20.9, "HSE06": 20.5}], "agreement": {"margin": 0.15, "all methods": {"on_each_member's_sign": {"agree": 4, "disagree": 0}, "on_each_pair's_order": {"agree": 6, "disagree": 0}}, "r²SCAN against r²SCAN+rVV10": {"on_each_member's_sign": {"agree": 4, "disagree": 0}, "on_each_pair's_order": {"agree": 6, "disagree": 0}, "mean_difference": -0.525, "mean_absolute_difference_as_percent_of_the_mean_size": 5.1, "mean_absolute_difference_in_changes_between_members_as_percent_of_their_mean_size": 17.0}, "HSE06 against r²SCAN+rVV10": {"on_each_member's_sign": {"agree": 3, "disagree": 0}, "on_each_pair's_order": {"agree": 3, "disagree": 0}, "mean_difference": 1.5, "mean_absolute_difference_as_percent_of_the_mean_size": 5.5, "mean_absolute_difference_in_changes_between_members_as_percent_of_their_mean_size": 4.1}}}, {"quantity": "the wurtzite phase's C33, in GPa", "methods_and_checks": ["DFT, for one domain at 0 K, from structures that the learned potential PET-MAD proposed. Each functional has its own relaxations. Against measurements, the stiffness of stress-free cells in r²SCAN+rVV10 had errors of −16 to +14% (19 values) in AlN and its alloys."], "members": [{"member": "Hf", "r²SCAN+rVV10": 128.0, "r²SCAN": 131.0, "HSE06": 123.0}, {"member": "Ti", "r²SCAN+rVV10": 121.0, "r²SCAN": 114.0}, {"member": "Si", "r²SCAN+rVV10": 195.0, "r²SCAN": 197.0, "HSE06": 190.0}, {"member": "Ge", "r²SCAN+rVV10": 196.0, "r²SCAN": 190.0, "PBEsol": 175.0, "LDA": 188.0, "HSE06": 187.0}], "agreement": {"margin": 1.5, "all methods": {"on_each_member's_sign": {"agree": 4, "disagree": 0}, "on_each_pair's_order": {"agree": 5, "disagree": 0, "too_close_to_tell": 1}}, "r²SCAN against r²SCAN+rVV10": {"on_each_member's_sign": {"agree": 4, "disagree": 0}, "on_each_pair's_order": {"agree": 5, "disagree": 0, "too_close_to_tell": 1}, "mean_difference": -2.0, "mean_absolute_difference_as_percent_of_the_mean_size": 2.8, "mean_absolute_difference_in_changes_between_members_as_percent_of_their_mean_size": 13.0}, "HSE06 against r²SCAN+rVV10": {"on_each_member's_sign": {"agree": 3, "disagree": 0}, "on_each_pair's_order": {"agree": 2, "disagree": 0, "too_close_to_tell": 1}, "mean_difference": -6.33, "mean_absolute_difference_as_percent_of_the_mean_size": 3.7, "mean_absolute_difference_in_changes_between_members_as_percent_of_their_mean_size": 5.9}}}]}